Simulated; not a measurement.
{"formula": "C8H26Br6O4S4Te", "space_group": "P-1", "property": "orbital make-up of the electronic states", "method": {"name": "r²SCAN+rVV10, with Löwdin's projections of the states", "program": "our DFT code", "known_error": "In our tests on 61 crystals, our DFT code and VASP agreed within 0.05 eV on a centre and 1 point on a share nine times in ten, but another choice of orbitals often changes a share by 10 to 60% of itself, and typically moves a centre by 0.1 eV, or by 0.3 for an early metal's d and 0.7 for a metal's p."}, "notes": ["Our DFT code projects the states on free atoms' orbitals, made orthogonal by Löwdin's method, and our own script averages over energy, so counts and shares are approximate.", "A shell's centre is the mean energy of the middle 80% of its filled states, over all its element's atoms, and its marks are the means around their 10% and 90% points. Its count includes its share of the bonds, so a formally empty shell has one too.", "What a shell has below the lowest energy that is counted, as in the 2s bands of N, O and F, is left out, so its count can be short.", "Energies are from the valence-band top, and states are counted down to −12 eV, or −17 for Te 5s. A shell may have gaps between its marks, so its centre is a mean and needn't be a level. Weight in a distant band can pull a mark far out, and the centre too.", "The shares of the highest filled and the lowest empty state are means over any states that are degenerate with them. Those within 0.3 eV can differ, since a flatter band nearby can outweigh that state.", "The rest of the states lies in shells that aren't named, such as most elements' outer s, or in no orbital, as between the atoms.", "These states are calculated without spin–orbit coupling, which would split Br 4p and Te 5p.", "The remaining notes are on the crystal's structure and ground state.", "In a crystal of molecules, the gap in r²SCAN+rVV10 was typically 35 to 45% narrower than by G₀W₀ in our tests.", "With spin–orbit coupling a gap in r²SCAN+rVV10 is usually too narrow, so it needn't be nearer the real one than the gap without."], "structure": {"cell": {"a": 7.98, "b": 9.159, "c": 10.441, "alpha": 66, "beta": 70.81, "gamma": 66.08}, "sites": [["C", "2i", 0.0233, 0.7016, 0.5413], ["C", "2i", 0.246, 0.4827, 0.9185], ["C", "2i", 0.2781, 0.0188, 0.4731], ["C", "2i", 0.4843, 0.2764, 0.762], ["H", "2i", 0.0471, 0.7697, 0.4271], ["H", "2i", 0.0743, 0.5661, 0.5601], ["H", "2i", 0.088, 0.7323, 0.6002], ["H", "2i", 0.1426, 0.4886, 0.8679], ["H", "2i", 0.1925, 0.9752, 0.4431], ["H", "2i", 0.2121, 0.5981, 0.9417], ["H", "2i", 0.2482, -0.0061, 0.5885], ["H", "2i", 0.2615, 0.3743, 1.0156], ["H", "2i", 0.3633, 0.3056, 0.7186], ["H", "2i", 0.4254, 0.9611, 0.4334], ["H", "2i", 0.3853, 0.7501, 0.3144], ["H", "2i", 0.4903, 0.1701, 0.8606], ["H", "2i", 0.4585, 0.3525, 0.39], ["O", "2i", 0.3044, 0.2997, 0.4651], ["O", "2i", 0.4228, 0.6027, 0.66], ["Te", "1a", 0, 0, 0], ["S", "2i", 0.2225, 0.2418, 0.3871], ["S", "2i", 0.4671, 0.4536, 0.8022], ["Br", "2i", 0.0252, 0.6937, 0.1992], ["Br", "2i", 0.1068, 0.0939, 0.1685], ["Br", "2i", 0.3663, 0.8751, 0.8776]], "relaxed_in": "r²SCAN+rVV10", "starting_structure": "a measured one from the Crystallography Open Database"}, "values": {"filled_shells": {"C 2p": {"electrons_per_atom": 3.4, "centre_eV": -5.24, "lower_mark_eV": -7.0, "upper_mark_eV": -3.0}, "H 1s": {"electrons_per_atom": 0.6, "centre_eV": -5.53, "lower_mark_eV": -9.4, "upper_mark_eV": -3.6}, "O 2p": {"electrons_per_atom": 4.8, "centre_eV": -3.94, "lower_mark_eV": -8.3, "upper_mark_eV": -1.1}, "Te 5s": {"electrons_per_atom": 2.0, "centre_eV": -10.65, "lower_mark_eV": -14.8, "upper_mark_eV": -1.7}, "Te 5p": {"electrons_per_atom": 2.4, "centre_eV": -4.08, "lower_mark_eV": -4.4, "upper_mark_eV": -3.9}, "S 3p": {"electrons_per_atom": 2.7, "centre_eV": -4.74, "lower_mark_eV": -7.3, "upper_mark_eV": -1.1}, "Br 4p": {"electrons_per_atom": 5.4, "centre_eV": -1.24, "lower_mark_eV": -3.4, "upper_mark_eV": -0.5}}, "shares_within_0.3_eV_of_the_valence_band_top_percent": {"Br 4p": 74, "Te 5s": 13, "O 2p": 5, "S 3p": 4, "C 2p": 2, "H 1s": 1, "the rest": 2}, "shares_within_0.3_eV_of_the_conduction_band_bottom_percent": {"Te 5p": 48, "Br 4p": 40, "S 3p": 1, "C 2p": 1, "H 1s": 1, "O 2p": 1, "the rest": 8}, "shares_of_the_highest_filled_state_percent": {"Br 4p": 64, "Te 5s": 11, "O 2p": 10, "S 3p": 7, "C 2p": 4, "H 1s": 1, "the rest": 4}, "shares_of_the_lowest_empty_state_percent": {"Te 5p": 49, "Br 4p": 40, "S 3p": 1, "C 2p": 1, "H 1s": 1, "O 2p": 1, "the rest": 8}}, "ground_state": {"method": "r²SCAN+rVV10", "program": "our DFT code", "energy_above_hull_meV_per_atom": 95, "magnetic_order": "none"}, "run_times": {"this_property": ["Our DFT code, r²SCAN+rVV10 single point with density of states (49 atoms, 48 k-points, 336-point k-mesh for the density of states): 2.5 min on 16 vCPUs (AMD EPYC)."]}}